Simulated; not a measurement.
{"material": "amorphous SiO₂/largely crystalline HfO₂ with an oxide layer of 50% Ce and 50% Dy", "family": "dipole layers between amorphous silica and largely crystalline hafnia", "design": {"dopant": "Ce", "codopant": "Dy", "share": 50}, "added_cations_1e14_per_cm2": {"Ce": 3.63, "Dy": 3.63}, "method": "Learned potentials made this structure. NEP89 quenched the two films, and PET-MAD relaxed them, and then, with every mass set to 25 u, melted the middle of the stack at 5000 K, held it at 3200 K for 4.5 ps, cooled it to 1400 K in 9 ps and then to 100 K, and relaxed it. r²SCAN in our DFT code at 500 eV (PAW, Γ point, dipole correction) then relaxed it for up to 12 steps, towards 0.12 eV/Å. Atoms tagged 0 stayed where the potentials put them, and those tagged 2 moved as one body. The undoped stacks' and crystalline oxides' values were calculated beforehand in our DFT code, with the same PAW files. A threshold shift is the vacuum step of a blank, which is the same stack with a layer of HfO₂, less this stack's. The learned potential is poor for open 4f shells, so it melted Y in place of Dy, and only the DFT relaxation tells the two apart. There Dy is trivalent, with its 4f electrons held in the core, so their levels are left out of the gap.", "check_against_measurements": "This method missed its check: for six elements, differences between mean shifts were 0.32 V off, where 0.25 was allowed and predicting no change gives 0.44. That supports a large change's direction, and not its size. The other quantities are unchecked. No measured shift was compared for Ce. Measured with Dy alone, in other stacks: about −0.25 V from a 1 nm cap, of which an unknown share reached the interface (Van Elshocht et al., Journal of Vacuum Science and Technology B 27, 209, 2009).", "limits": "There is no silicon channel, gate metal or fixed charge, and the layer was put at the interface by hand. The potentials have no explicit long-range electrostatics. PET-MAD's energies favour large dipoles more than r²SCAN's do, so it probably exaggerates differences between layers. The slab's free faces can set its gap. The melt's height is fixed by an assumed volume for each oxide, which the added thickness mostly repeats.", "note": "This is one small glass. Its step scatters from glass to glass by 0.6 to 1.2 V, depending on the layer, so only the mean of many is a prediction. A state's shares are as our DFT code divides it among the atoms, and another division would give other shares.", "caution": "Some of these results are doubtful; see the notes after them.", "zero_of_the_shifts": "The blank only adds HfO₂ to HfO₂, which should shift nothing, yet its vacuum step lies 0.26 ± 0.05 V from that of the stack with no layer, for an unknown cause. So the zero of these shifts is unsure by about that much, and those from the blank were mostly more negative than the measured ones.", "threshold_shift_of_all_cells_V": {"mean": -0.493, "standard_error": 0.064, "cells": 121, "mean_from_the_stack_with_no_layer": -0.224}, "r2SCAN": {"vacuum_step_hafnia_less_silica_eV": -2.106, "slab_gap_eV": 1.312, "highest_filled_state_shares": {"Si": 0.03, "O": 0.94, "Hf": 0.0, "Ce": 0.02, "Dy": 0.01}, "lowest_empty_state_shares": {"Si": 0.0, "O": 0.05, "Hf": 0.0, "Ce": 0.95, "Dy": 0.0}, "threshold_shift_V": 0.084, "largest_force_left_eV_per_angstrom": 0.237, "dopants": {"Ce": {"effective_coordination_number": 5.28, "oxygen_bond_angstrom": 2.241, "share_of_its_oxygens_on_Si": 0.32, "share_of_its_oxygens_on_Hf": 0.73}, "Dy": {"effective_coordination_number": 5.27, "oxygen_bond_angstrom": 2.263, "share_of_its_oxygens_on_Si": 0.65, "share_of_its_oxygens_on_Hf": 0.5}}, "Si_O_Si_bridges": 36, "oxygens_on_one_Si": 24, "O_O_bonds": 0}, "structure_from_the_learned_potentials": {"cell_angstrom": [10.5, 10.5, 29.0], "elements": "Si O Si O Si O Si Si O O O Si O Si O O O Si O O O O Si O Si O O O O Si O O O O O O Si Si Si Si Si O O O O O Si O O O O O O O O O Si O O O Si Si O O O Si O Si O O Si Si O O Hf Hf O O Hf O Hf O O O O Hf Hf O Hf O Hf O O Hf O O O O O Hf O Hf O O O O Hf O O O O Hf O O Hf O O Hf Hf O O Hf O Hf Hf O Hf O O O Hf O O O Hf O O O O O O Hf Hf O Ce O Dy O O Dy O O Ce O O O Ce O O O Dy Dy O O Ce O", "tags": "0101000011111101111111011001100100101110100001111000001000010100110100101212211221211221122211122111212111112212111122111222121212212212221212221111111111111111111111", "positions_angstrom": [[3.743, 9.258, 7.126], [5.926, 3.375, 10.373], [0.996, 9.025, 6.285], [3.759, 2.245, 11.049], [5.669, 6.847, 7.292], [3.729, 0.395, 7.34], [1.188, 6.043, 5.965], [9.689, 3.949, 5.734], [8.824, 8.428, 12.926], [2.831, 8.065, 12.268], [0.247, 1.404, 15.045], [8.735, 1.163, 9.231], [1.332, 7.19, 9.834], [10.034, 2.84, 14.75], [6.398, 7.084, 8.718], [8.244, 5.907, 13.476], [2.689, 5.491, 14.854], [6.564, 4.347, 11.428], [0.31, 4.758, 9.813], [8.716, 10.284, 10.031], [7.481, 3.444, 12.448], [8.282, 0.926, 12.86], [3.985, 4.706, 6.087], [4.906, 5.692, 17.442], [3.879, 1.629, 12.543], [5.349, 4.508, 5.161], [6.988, 3.467, 6.995], [8.904, 2.261, 10.512], [5.325, 1.51, 13.229], [10.188, 5.199, 8.4], [9.614, 4.097, 7.361], [10.492, 6.816, 14.306], [8.946, 6.193, 8.684], [3.477, 3.138, 6.325], [2.158, 5.335, 11.608], [4.702, 2.614, 8.407], [5.395, 8.77, 14.329], [9.438, 6.933, 13.062], [5.022, 2.105, 9.974], [4.295, 1.884, 7.022], [8.69, 2.364, 12.15], [2.595, 9.152, 5.977], [4.532, 5.652, 7.337], [8.241, 4.316, 5.029], [0.747, 9.041, 7.896], [5.679, 0.664, 10.336], [0.926, 5.925, 10.797], [7.788, 7.912, 10.564], [10.202, 6.437, 11.734], [8.18, 1.117, 5.99], [0.695, 7.567, 5.618], [9.844, 1.242, 8.0], [0.072, 10.287, 5.797], [0.232, 5.026, 5.148], [1.67, 9.658, 10.473], [2.716, 5.594, 5.562], [6.854, 4.629, 5.843], [5.634, 1.477, 6.21], [7.288, 1.22, 8.401], [5.627, 8.963, 12.749], [9.772, 1.103, 6.348], [6.389, 6.325, 17.392], [5.046, 8.304, 6.79], [3.22, 8.6, 8.519], [7.426, 5.374, 10.576], [7.687, 6.638, 9.61], [6.85, 6.189, 6.353], [1.708, 8.616, 9.19], [0.929, 5.877, 7.576], [10.278, 2.436, 5.55], [2.145, 9.475, 12.034], [7.044, 1.832, 6.905], [4.914, 2.988, 18.284], [3.051, 3.064, 21.959], [7.523, 9.367, 16.838], [1.803, 6.556, 23.545], [5.906, 4.81, 23.969], [2.077, 4.993, 19.96], [0.587, 9.98, 19.7], [0.656, 4.807, 23.971], [1.803, 3.058, 23.545], [4.706, 1.393, 20.274], [8.301, 3.058, 21.959], [9.94, 10.34, 18.22], [3.971, 9.132, 15.042], [9.714, 8.306, 22.441], [7.053, 3.059, 23.546], [7.651, 3.417, 18.49], [6.112, 3.037, 19.84], [0.658, 8.307, 23.965], [4.465, 8.31, 22.441], [5.58, 10.06, 22.155], [1.644, 8.305, 19.231], [8.707, 1.395, 18.572], [6.48, 9.782, 15.085], [0.658, 1.309, 23.968], [8.3, 6.561, 21.958], [9.965, 1.303, 20.342], [4.723, 10.061, 18.382], [3.648, 4.728, 18.685], [3.099, 4.812, 23.917], [7.661, 7.568, 20.097], [0.329, 6.555, 22.155], [1.056, 9.768, 13.234], [4.138, 1.601, 16.096], [7.29, 6.212, 18.762], [5.942, 10.185, 19.933], [7.556, 9.274, 18.964], [0.331, 3.059, 22.155], [3.049, 10.058, 21.957], [10.188, 5.885, 17.584], [9.716, 4.806, 22.442], [4.899, 4.664, 20.285], [5.82, 8.266, 20.506], [3.563, 1.277, 18.21], [9.076, 8.921, 15.905], [8.35, 1.312, 23.917], [1.802, 10.057, 23.542], [8.942, 4.275, 17.139], [2.459, 10.415, 17.098], [10.067, 2.829, 18.05], [9.716, 1.309, 22.441], [5.907, 1.308, 23.97], [7.051, 6.559, 23.544], [1.008, 6.185, 15.83], [3.1, 8.309, 23.916], [0.757, 6.404, 19.321], [3.099, 1.31, 23.91], [7.216, 1.279, 19.946], [8.347, 4.81, 23.914], [4.465, 4.81, 22.442], [10.075, 4.891, 20.249], [8.35, 8.309, 23.917], [8.299, 10.06, 21.96], [6.584, 5.437, 14.292], [5.579, 3.059, 22.156], [3.05, 6.559, 21.958], [5.908, 8.311, 23.968], [2.277, 6.143, 17.757], [0.327, 10.058, 22.155], [1.667, 8.064, 16.052], [4.467, 1.309, 22.439], [7.053, 10.059, 23.546], [5.579, 6.561, 22.154], [3.459, 3.549, 15.515], [6.138, 7.869, 17.052], [2.397, 0.274, 14.85], [5.545, 3.808, 15.021], [3.211, 0.137, 12.523], [6.405, 1.698, 15.052], [8.507, 3.011, 15.459], [0.2, 4.124, 15.576], [3.229, 8.406, 17.285], [7.356, 5.535, 16.314], [5.525, 7.091, 14.485], [2.921, 2.348, 13.718], [7.098, 9.715, 11.333], [2.502, 3.191, 17.924], [7.489, 0.877, 17.008], [1.972, 0.985, 19.509], [3.529, 6.234, 12.848], [9.607, 9.997, 14.12], [5.552, 5.132, 12.469], [9.706, 8.107, 20.263], [0.938, 3.057, 19.825], [9.896, 2.957, 13.109]]}, "structure_after_r2SCAN": {"cell_angstrom": [10.5, 10.5, 29.0], "elements": "Si O Si O Si O Si Si O O O Si O Si O O O Si O O O O Si O Si O O O O Si O O O O O O Si Si Si Si Si O O O O O Si O O O O O O O O O Si O O O Si Si O O O Si O Si O O Si Si O O Hf Hf O O Hf O Hf O O O O Hf Hf O Hf O Hf O O Hf O O O O O Hf O Hf O O O O Hf O O O O Hf O O Hf O O Hf Hf O O Hf O Hf Hf O Hf O O O Hf O O O Hf O O O O O O Hf Hf O Ce O Dy O O Dy O O Ce O O O Ce O O O Dy Dy O O Ce O", "tags": "0101000011111101111111011001100100101110100001111000001000010100110100101212211221211221122211122111212111112212111122111222121212212212221212221111111111111111111111", "positions_angstrom": [[3.743, 9.258, 7.126], [6.082, 2.882, 10.497], [0.996, 9.025, 6.285], [3.683, 2.055, 10.84], [5.669, 6.847, 7.292], [3.729, 0.395, 7.34], [1.188, 6.043, 5.965], [9.689, 3.949, 5.734], [8.943, 8.58, 12.724], [2.45, 8.017, 12.306], [0.395, 1.461, 14.899], [8.732, 1.111, 9.194], [1.448, 7.149, 9.751], [10.333, 2.929, 14.473], [6.398, 7.084, 8.718], [8.286, 6.06, 13.163], [2.973, 5.576, 14.511], [6.588, 4.155, 11.26], [0.342, 4.736, 9.79], [8.642, 10.217, 9.984], [7.623, 3.512, 12.41], [8.303, 1.084, 12.865], [3.985, 4.706, 6.087], [5.118, 5.65, 16.988], [3.815, 1.498, 12.348], [5.349, 4.508, 5.161], [6.988, 3.467, 6.995], [8.96, 2.212, 10.433], [5.303, 1.4, 12.933], [10.188, 5.199, 8.4], [9.614, 4.097, 7.361], [10.537, 6.906, 14.106], [8.946, 6.193, 8.684], [3.477, 3.138, 6.325], [2.294, 5.308, 11.491], [4.702, 2.614, 8.407], [5.45, 8.674, 13.99], [9.512, 7.065, 12.846], [4.997, 1.87, 9.864], [4.295, 1.884, 7.022], [8.84, 2.418, 12.039], [2.595, 9.152, 5.977], [4.532, 5.652, 7.337], [8.241, 4.316, 5.029], [0.747, 9.041, 7.896], [5.529, 0.349, 10.096], [1.037, 5.904, 10.722], [7.695, 7.651, 10.703], [10.302, 6.503, 11.577], [8.18, 1.117, 5.99], [0.695, 7.567, 5.618], [9.844, 1.242, 8.0], [0.072, 10.287, 5.797], [0.232, 5.026, 5.148], [1.573, 9.671, 10.405], [2.716, 5.594, 5.562], [6.854, 4.629, 5.843], [5.634, 1.477, 6.21], [7.288, 1.22, 8.401], [5.341, 8.609, 12.379], [9.772, 1.103, 6.348], [6.568, 6.327, 16.983], [5.046, 8.304, 6.79], [3.22, 8.6, 8.519], [7.337, 5.08, 10.224], [7.654, 6.522, 9.577], [6.85, 6.189, 6.353], [1.708, 8.606, 9.156], [0.929, 5.877, 7.576], [10.278, 2.436, 5.55], [1.972, 9.482, 11.972], [7.044, 1.832, 6.905], [5.175, 3.017, 17.795], [3.389, 3.097, 21.39], [7.439, 9.406, 16.405], [2.14, 6.589, 22.976], [6.243, 4.844, 23.4], [2.308, 5.034, 19.514], [1.132, 10.133, 18.884], [0.993, 4.84, 23.403], [2.14, 3.092, 22.976], [5.041, 1.407, 19.752], [8.638, 3.091, 21.39], [10.355, 10.459, 17.504], [4.172, 9.14, 14.89], [10.052, 8.339, 21.872], [7.39, 3.092, 22.977], [7.905, 3.498, 17.999], [6.429, 3.079, 19.312], [0.996, 8.34, 23.396], [4.802, 8.344, 21.872], [5.917, 10.093, 21.587], [2.055, 8.304, 18.883], [9.043, 1.393, 17.95], [6.656, 9.702, 14.468], [0.995, 1.342, 23.399], [8.637, 6.595, 21.39], [10.282, 1.286, 19.719], [5.188, 10.205, 17.764], [3.879, 4.75, 18.26], [3.436, 4.845, 23.348], [7.995, 7.607, 19.55], [0.666, 6.588, 21.587], [0.929, 9.928, 13.141], [3.974, 1.521, 15.758], [7.558, 6.204, 18.29], [6.29, 10.237, 19.416], [7.911, 9.356, 18.448], [0.668, 3.092, 21.586], [3.386, 10.091, 21.388], [10.487, 5.994, 17.176], [10.053, 4.84, 21.873], [5.218, 4.719, 19.76], [6.124, 8.296, 19.911], [3.87, 1.341, 17.837], [9.008, 8.724, 15.707], [8.687, 1.345, 23.348], [2.139, 10.09, 22.973], [9.165, 4.44, 16.759], [2.539, 10.297, 17.183], [10.306, 2.921, 17.531], [10.053, 1.342, 21.872], [6.244, 1.342, 23.402], [7.388, 6.593, 22.975], [1.255, 6.293, 15.443], [3.437, 8.342, 23.347], [0.989, 6.512, 18.944], [3.437, 1.344, 23.341], [7.542, 1.326, 19.33], [8.684, 4.843, 23.345], [4.802, 4.843, 21.873], [10.279, 4.934, 19.722], [8.688, 8.342, 23.348], [8.637, 10.093, 21.391], [6.708, 5.387, 13.965], [5.916, 3.092, 21.588], [3.387, 6.592, 21.39], [6.245, 8.345, 23.399], [2.57, 6.234, 17.342], [0.664, 10.091, 21.586], [1.931, 8.199, 15.682], [4.805, 1.342, 21.871], [7.391, 10.092, 22.977], [5.916, 6.594, 21.585], [3.547, 3.524, 15.084], [6.15, 7.87, 16.788], [2.37, 0.135, 14.788], [5.701, 3.724, 14.709], [3.177, 0.004, 12.449], [6.741, 1.784, 14.45], [8.798, 3.233, 15.097], [0.618, 4.194, 15.178], [3.557, 8.291, 16.985], [7.546, 5.614, 15.888], [5.634, 7.022, 14.271], [2.876, 2.309, 13.441], [7.021, 9.582, 11.208], [2.739, 3.253, 17.478], [7.829, 0.899, 16.317], [2.346, 1.239, 19.219], [3.724, 6.408, 12.525], [9.541, 10.076, 14.102], [5.588, 5.041, 12.2], [10.032, 8.052, 19.667], [1.151, 3.139, 19.282], [10.155, 2.958, 12.83]]}, "notes_on_the_results": {"known_limit": "Where our DFT code holds a lanthanide's 4f shell in the core, it uses pslibrary's PAW files with an added f projector. That projector was set by agreement with VASP, so a repeat in VASP isn't wholly independent. "}, "run_times": ["melt and quench of 2 cells with the learned potential PET-MAD, 64 runs (166 atoms): 2,069 to 6,482 s each on 4 vCPUs (AMD EPYC, Intel Xeon).", "r²SCAN relaxation in our DFT code, 128 runs (166 atoms): 449 to 12,205 s each on 16 vCPUs (AMD EPYC, Intel Xeon).", "HSE06 single point in our DFT code, 3 runs (166 atoms): 586 to 864 s each on 16 vCPUs (AMD EPYC, Intel Xeon)."]}